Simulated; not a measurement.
{"reaction": "Zr(OH) → Zr + OH", "what": "Loss of OH from hydroxozirconium as a radical, in the gas", "ligands": {"OH": "hydroxo"}, "about": "Each species is calculated as one uncharged molecule in vacuum, in its lowest form found, whatever its form in a real solid, liquid or vapour. Molecules are chosen to fill series, and some have never been made.", "series": ["Loss of OH from M(OH) as a radical, in the gas", "Loss of X from ZrX as a radical, in the gas", "Loss of OH from Zr(OH)ₙ as a radical, in the gas"], "method": {"program": "The DFT code, in Gaussian basis sets, with all electrons and scalar relativity (X2C).", "structures": "Shapes, conformers and spins were searched with the learned potential OrbMol-v2. The lowest few of each spin were then relaxed in PBE0-D3(BJ), which also gave the harmonic vibrations. That used x2c-TZVPPall on C and H, and the energies' basis on other atoms.", "energies": "Single points on those structures, each with a search for lower electronic states, in x2c-TZVPPall (quadruple zeta from K on) with added diffuse functions, and with no counterpoise correction. Open shells are unrestricted, and so is a singlet where that lowers it. Each species has the spin that is lowest in ωB97M-V, which is the main method. ωB97M(2) is a double hybrid. Its second-order term can fail badly for a partly filled d shell, above all in the first row.", "CCSD(T)": "On restricted Hartree–Fock orbitals, in x2c-TZVPPall, plus MP2's change on going to x2c-QZVPPall with added diffuse functions. Hf to Hg instead have cc-pwCVTZ-PP and cc-pwCVQZ-PP, with core potentials. The valence is correlated, with any shells just under it, and the rest is frozen. It isn't extrapolated to a complete basis.", "thermal_terms": "An ideal gas at 1 bar, of rigid rotors with PBE0-D3(BJ)'s unscaled harmonic vibrations. The entropy of modes under about 100 cm⁻¹ is damped by Grimme's formula. Only one conformer counts, so entropies and free energies of floppy molecules are rough. All the methods share these terms, and the spin–orbit shift.", "charges_and_bond_orders": "Intrinsic charges and spin populations come from the DFT code's own form of intrinsic atomic orbitals, and bond orders are Wiberg–Mayer indices in similar orbitals.", "spin_orbit_coupling": "Only degenerate radicals' first-order lowering is counted, from their PBE0 orbitals, or for a free atom from the DFT code's built-in PBE atom."}, "check_against_measurements": "This reaction counts as unchecked, as the check had too few cases like it. On 30 measured transition metals' bond enthalpies (nearly all to F, Cl or methyl, and none of them to Zr or Hf), ωB97M-V is off by a mean of 18 kJ/mol (4.8%), and passes the marks that were set beforehand.", "check_of_the_search": "Of 139 random reactions that were searched again, with 2.5 times the effort and other random starts, 0 of 263 species and 2 of 32 saddles came out over 4 kJ/mol lower. The largest fall in a barrier was 41 kJ/mol (13%). The reaction enthalpies moved by a mean of 0.1 kJ/mol (0.04%). That leaves out 1 whose repeat hadn't ended.", "doubts": ["Zr has a degenerate ground state, whose spin–orbit lowering (about 9 kJ/mol to first order) is treated only roughly, and may be missed in part or wholly. Every method shares that error.", "Some of these results are doubtful; see the notes after them."], "products_less_reactants": {"enthalpy_at_298_K_kJ_per_mol": {"ωB97M-V": 503.7, "PBE0-D3(BJ)": 501.2, "r²SCAN-D4": 502.5, "ωB97M(2)": 508.0, "CCSD(T)": 508.5}, "agreement": "The 5 values agree on its sign. They span 7 kJ/mol, or 1% of ωB97M-V's.", "its_parts_kJ_per_mol": {"ωB97M-V electronic energy": 514.1, "spin–orbit shift": -5.9, "PBE0-D3(BJ) zero-point energy": -8.7, "heating to 298 K": 4.2}, "PBE0-D3(BJ)_entropy_at_298_K_J_per_mol_K": 112, "ωB97M-V_Gibbs_energy_at_1_bar_kJ_per_mol": {"298 K": 470, "500 K": 447, "700 K": 424}, "D3(BJ)_dispersion's_part_of_PBE0's_value_kJ_per_mol": 2.6}, "the_broken_bond_in_PBE0-D3(BJ)": {"ligand": "OH", "distances_Å": {"Zr–O": 1.857}, "bond_order": 1.32, "relaxed_force_constant_N_per_m": 471, "ligand's_intrinsic_charge_e": -0.27, "ligand's_Bader_charge_e": -0.65, "electronic_energy_to_part_the_unrelaxed_fragments_kJ_per_mol": 511, "their_relaxation_afterwards_kJ_per_mol": {"the rest": 0, "the ligand": -1}}, "ceilings_on_the_rate": {"method": "A rough ceiling, as no path was searched: the equilibrium constant, times the rate at which the two products would rejoin if every collision of hard spheres 5 Å across did so, and at most kT/h. A barrier to rejoining, a change of spin or the need to line up makes the real rate lower, perhaps by powers of ten. It's the forward rate alone, in the high-pressure limit, so a small molecule at a reactor's pressure can be far slower, and a surface far faster. The rates aren't checked against measurements, and an error of 10 kJ/mol changes one 8-fold at 300 °C. The methods share their entropies, whose error can be tenfold too, and isn't in the spread.", "200 °C": {"log10_of_the_rate_per_s": {"ωB97M-V": -39.7, "PBE0-D3(BJ)": -39.5, "r²SCAN-D4": -39.6, "ωB97M(2)": -40.2, "CCSD(T)": -40.3}, "spread_across_methods_in_powers_of_ten": 0.8, "in_ωB97M-V": {"set_by": "the products' parting", "ΔH_kJ_per_mol": 504, "log10_of_the_prefactor_of_exp(−ΔH/RT)_per_s": 16.0}}, "300 °C": {"log10_of_the_rate_per_s": {"ωB97M-V": -30.1, "PBE0-D3(BJ)": -29.8, "r²SCAN-D4": -29.9, "ωB97M(2)": -30.4, "CCSD(T)": -30.5}, "spread_across_methods_in_powers_of_ten": 0.7, "in_ωB97M-V": {"set_by": "the products' parting", "ΔH_kJ_per_mol": 505, "log10_of_the_prefactor_of_exp(−ΔH/RT)_per_s": 15.9}}, "400 °C": {"log10_of_the_rate_per_s": {"ωB97M-V": -23.3, "PBE0-D3(BJ)": -23.1, "r²SCAN-D4": -23.2, "ωB97M(2)": -23.6, "CCSD(T)": -23.6}, "spread_across_methods_in_powers_of_ten": 0.6, "in_ωB97M-V": {"set_by": "the products' parting", "ΔH_kJ_per_mol": 505, "log10_of_the_prefactor_of_exp(−ΔH/RT)_per_s": 15.9}}}, "species": [{"species": "Zr(OH)", "name": "hydroxozirconium", "formula": "HOZr", "spin": "doublet", "⟨S²⟩_in_ωB97M-V": 0.769, "spins_tried": ["doublet", "quartet"], "electronic_energies_of_other_low_spins_over_this_one_kJ_per_mol": {"quartet": {"ωB97M-V": 31.4, "PBE0-D3(BJ)": 3.0, "r²SCAN-D4": 1.7, "ωB97M(2)": 30.7}}, "starts_relaxed": {"by the learned potential": 18, "by DFT, until clearly higher": 6}, "in_PBE0-D3(BJ)": {"bonds_to_the_centre": [{"ligand": "OH", "count": 1, "distances_Å": {"Zr–O": 1.857}, "bond_order": 1.32, "relaxed_force_constant_N_per_m": 471, "ligand's_intrinsic_charge_e": -0.27}], "centre's_charge_e": {"intrinsic": 0.27, "Bader": 0.65}, "centre's_intrinsic_spin_population": 1.03, "dipole_moment_D": 0.78, "highest_filled_level_eV": -4.34, "orbital_gap_eV": 2.61, "zero_point_energy_kJ_per_mol": 31.2, "entropy_at_298_K_J_per_mol_K": 253, "strongest_harmonic_infrared_bands_[cm⁻¹,km/mol]": [[235, 58], [246, 89], [746, 103], [3993, 427]], "atoms_Å": "Zr 0.000 0.000 0.000; O -0.087 -0.956 1.590; H -0.131 -1.447 2.405"}}, {"species": "Zr", "name": "zirconium atom", "formula": "Zr", "spin": "triplet", "⟨S²⟩_in_ωB97M-V": 2.003, "spins_tried": ["singlet", "triplet", "quintet"], "electronic_energies_of_other_low_spins_over_this_one_kJ_per_mol": {"quintet": {"ωB97M-V": 36.9, "PBE0-D3(BJ)": -5.9, "r²SCAN-D4": -18.3, "ωB97M(2)": 46.5}, "broken-symmetry singlet (a mixture of spins, with ⟨S²⟩ = 1.00 in ωB97M-V)": {"ωB97M-V": 29.2, "PBE0-D3(BJ)": 21.2, "r²SCAN-D4": 18.5, "ωB97M(2)": 30.2}}, "in_PBE0-D3(BJ)": {"centre's_intrinsic_spin_population": 2.0, "dipole_moment_D": 0.0, "highest_filled_level_eV": -4.56, "orbital_gap_eV": 2.56, "zero_point_energy_kJ_per_mol": 0.0, "entropy_at_298_K_J_per_mol_K": 181, "atoms_Å": "Zr 0.000 0.000 0.000"}}, {"species": "OH", "name": "hydroxyl radical", "formula": "HO", "smiles": "[OH]", "spin": "doublet", "⟨S²⟩_in_ωB97M-V": 0.753}], "notes_on_the_results": {"doubts": ["The methods disagree on the spin of Zr: the quintet is lower in PBE0-D3(BJ) and r²SCAN-D4. Every value is for the triplet."]}, "run_times": ["search over shapes, conformers and spins, with the learned potential OrbMol-v2, 2 runs (2 to 3 atoms): 14 s each on 4 vCPUs (AMD EPYC, Intel Xeon).", "PBE0-D3(BJ) relaxations and vibrations, in the DFT code, 3 runs (1 to 3 atoms): 5 to 778 s each on 4 vCPUs (AMD EPYC).", "single points in four functionals, with PBE0's charges and bond orders, in the DFT code, 6 runs (1 to 3 atoms): 8 to 289 s each on 4 vCPUs (AMD EPYC).", "PBE0 single points without and with spin–orbit coupling, in the DFT code, 3 runs (1 to 3 atoms): 4 to 85 s each on 4 vCPUs (AMD EPYC).", "CCSD(T) in a triple-zeta basis, and MP2 in a quadruple-zeta one, in the DFT code, 3 runs (1 to 3 atoms): 3 to 100 s each on 4 vCPUs (AMD EPYC).", "PBE0-D3(BJ) single points of the two unrelaxed fragments, in the DFT code (1 atoms): 18 s on 4 vCPUs (AMD EPYC)."]}